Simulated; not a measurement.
{"formula": "RbCd(SO4)2", "space_group": "P-3", "property": "plasma frequency and Fermi velocity", "method": {"name": "r²SCAN", "program": "The DFT code and BoltzTraP2 26.3.1", "known_error": "In our tests on 28 metals, its plasma frequencies missed the measured ones by 13% in the median and were mostly too high, most of all in the magnets Fe and FeSn, at 1.7 and 2.6 times the measured."}, "notes": ["BoltzTraP2 interpolated the bands from 1568 irreducible k-points. The sums over the Fermi surface are at 300 K, without spin–orbit coupling. The plasma frequency is Drude's, unscreened. All electrons are taken to have one mean free path λ, which isn't calculated. Correlations that make electrons heavier are left out.", "These are the figures of the magnetic order that is given, and can change much with that order.", "The remaining notes are on the crystal's structure and ground state.", "Without a U, r²SCAN can turn an insulating oxide or halide with moments into a metal.", "r²SCAN can give a metal moments that are too large, or that the real one lacks, and can choose the wrong order."], "caution": "The crystal's structure or ground state is in some doubt; see the notes after the results.", "values": {"plasma_frequency_eV": 0.82, "rms_fermi_velocity_1e5_m_per_s": 0.73, "resistivity_times_mean_free_path_1e-16_ohm_m2": 57.4, "lowest_plasma_frequency_eV": 0.65, "highest_plasma_frequency_eV": 0.89, "resistivity_times_mean_free_path_along_best_axis_1e-16_ohm_m2": 49.6, "resistivity_times_mean_free_path_along_worst_axis_1e-16_ohm_m2": 83.5, "spin_polarisation_of_current_percent": -100}, "structure": {"cell": {"a": 4.98, "c": 8.556}, "sites": [["Rb", "1a", 0, 0, 0], ["Cd", "1b", 0, 0, 0.5], ["S", "2d", "1/3", "2/3", 0.2764], ["O", "2d", "1/3", "2/3", 0.1056], ["O", "6g", 0.0596, 0.3799, 0.3351]], "relaxed_in": "r²SCAN", "starting_structure": "a calculated one from the Alexandria database"}, "ground_state": {"method": "r²SCAN", "program": "dft", "energy_above_hull_meV_per_atom": 82, "magnetic_order": "ferromagnetic", "kind_of_order_is_decided_in_this_method": false}, "notes_on_the_results": {"notes": ["The plasma frequency is 0.89 eV in the ab plane and 0.65 along c, with a root mean square of 0.82.", "The resistivity times λ is 49.6 × 10⁻¹⁶ Ω m² in the ab plane and 83.5 along c, with a harmonic mean of 57.4.", "The mean plasma frequency is 0.01 eV for the majority spin and 0.82 eV for the minority spin, which add in squares. In these sums the two spins have 0.00 and 0.75 states per eV and atom. With one relaxation time, the current's spin polarisation is 100%, in favour of the minority spin.", "The remaining notes are on the crystal's structure and ground state.", "The magnetic order is undecided, since a rougher run with opposed spins, which are slight within the atomic spheres, ended near or below parallel spins and wasn't followed up.", "The ground state's Fermi level lies about 0.1 eV below a gap of about 5.2 eV, with 1 hole between them for every 12 atoms."]}, "run_times": {"this_property": ["r²SCAN single point with band energies, 8 runs (12 atoms, 576 k-points, spin-polarised): from 12 s (bands at 320 k-points) to 50 s (bands at 606 k-points) on 16 vCPUs, summing to 4.3 min.", "BoltzTraP2, band interpolation and Boltzmann transport, 4 runs (12 atoms, 10 bands): from 5 s (78 irreducible k-points) to 13 s (1,568 irreducible k-points) on 4 vCPUs (AMD EPYC), summing to 31 s.", "Together these used 71 vCPU-minutes."]}}